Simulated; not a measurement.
{"formula": "InAs", "crystal": "InAs", "space_group": "F-43m", "property": "how much a point defect lowers the lattice thermal conductivity", "of": {"defect": "B between the atoms", "charge": 1, "unpaired_electrons": 0, "masses_amu": {"B": 10.8}, "1e20_per_cm3_as_percent_of_the_atoms": 0.29}, "series": ["Defects between the atoms in InAs, at a charge of +1, as scatterers of heat", "B between the atoms in InAs, at each charge, as a scatterer of heat", "B between the atoms in different crystals, at a charge of +1, as a scatterer of heat"], "method": {"programs": "VASP 6.6.1 for the forces, phono3py 4.13 for three-phonon scattering and the Boltzmann equation, FourPhonon 1.3 for four-phonon scattering, and our own scripts for the sum over the three lowest branches, isotope scattering (by Tamura's formula), relaxations, force constants and T-matrix", "steps": ["The defect's spin and starting structure were taken from a separate search of ours in VASP, among several structures. By that search's energies in r²SCAN+rVV10, set against HSE06's band edges, this is its stable charge for Fermi levels from 0.05 to 0.42 eV above the valence-band top, in a gap of 0.43 eV.", "It was relaxed in r²SCAN in supercells of 64 and 216 sites, and from r²SCAN's structure in HSE06 and in PBEsol in 64, each at that method's own lattice constants, in a uniform background charge. Since one k-point can distort a defect in the small supercell, r²SCAN relaxed it there with 4 symmetric ones, and the force that one alone then leaves was taken out of the other two methods' first relaxations. Its distances and stretching constants are given for the large supercell in r²SCAN, and for the small one in the other two.", "In each of those, force constants were calculated for the guest and its first neighbours, and for any far-moved or spin-bearing atoms and their neighbours, by moves of ±0.02 Å, with symmetry used for equivalent atoms. In r²SCAN's small supercell that was done for the nearest 18 atoms, out to about the second neighbours, and every method takes the outer ones' part from there. HSE06 and PBEsol take the change from the small supercell to the large one from r²SCAN. Further out, to about 12 Å, the change in the force constants comes from the defect's strain and the pure crystal's third-order constants.", "Each phonon's rate of scattering is the T-matrix's, which holds to all orders for one defect in an endless crystal (after Mingo and others, 2010). It's averaged over the defect's orientations, multiplied by the concentration, and added to the phonon's other rates. A rate that is given for a frequency is a weighted mean over the phonons within about 12% of it, each scaled to it as the fourth power (or within about 20% and as the square, for the pure crystal's). So near a sharp resonance it can be far from the rate at that very frequency. Mass and bonds interfere, so their separate parts don't add up to the whole. A resonance here is a frequency at which one scattering channel's phase shift rises through an odd multiple of π/2, where that channel scatters as strongly as it can. It may be sharp or very broad, and is counted only if the shift goes on by at least 0.1π before it falls back. The shifts are found with the crystal's spectrum smoothed over about 0.2% of its highest frequency, so a resonance that needs a sharper feature of that spectrum, such as a flat band's edge, isn't counted. In 200 tests on coarser grids of frequencies and wavevectors, 96% gave the same result within 3%. In the others the lowest resonance moved by up to 60%, or was found on only one grid.", "The pure crystal was relaxed in each method, at 0 K and with no thermal expansion. HSE06's was relaxed in r²SCAN with the hybrid's change in the forces and stress added, as found in a supercell of 64 atoms.", "Its harmonic force constants come from moving each atom by ±0.02 Å, in r²SCAN in a supercell of 216 atoms. HSE06's and PBEsol's are those, plus the method's own difference from r²SCAN in 64 atoms. Each supercell has one k-point, away from Γ, and a cutoff of 420 eV. The host's In has its d shell in the PAW core. The dipoles' long-range part has VASP's Born charges in PBEsol, and the electronic permittivity in HSE06 from our DFT code. It's multiplied by 1.01 in HSE06 and 0.86 in PBEsol, as fitted to their distant force constants.", "Its third- and fourth-order constants were fitted to the forces in small, randomly shaken supercells, in r²SCAN and in PBEsol. HSE06 has no fit of its own. It takes r²SCAN's, with the third order multiplied by 1.03, the ratio of the two methods' cubic forces in one shaken supercell.", "The conductivity is the lattice's alone, with three-phonon, four-phonon and natural isotope scattering, and is a mean over directions unless one is named. Relaxation times were summed over a mesh of 29,791 wavevectors, except in the three lowest branches, which our own script summed over 6,000 distinct ones that crowd towards Γ. There the three- and four-phonon rates are interpolated, with the three-phonon ones near Γ calculated on meshes two and four times as fine. For longer waves than were calculated, both are taken to fall as the square of the frequency. What the full solution of the Boltzmann equation adds to the relaxation times' result was taken from a mesh of 9,261 wavevectors, and the tunnelling between branches was added."], "known_error": "This method missed our pass mark against measurements at 300 K. For 11 impurities that give few free carriers, r²SCAN's added thermal resistivity is typically off by a factor of 1.6, either way, where the mark was 1.5. The worst three are off by 2.5 to 3, and the conductivity itself typically by 22%. Of 21 pairs of their samples that differ clearly, 15 are in the right order. A twelfth impurity gave no result. No interstitial is in that check. It's much worse for dopants that give free carriers. For five in Si, 3C-SiC and GaN, the measured added resistivity is typically four times r²SCAN's, and can be far more, probably because the carriers' own scattering is left out. So these values aren't those of a crystal with that many free carriers. The change in the force constants is cut off beyond the nearest atoms, in every method alike. Against r²SCAN's own forces for a frozen sound wave, on ten dopants, that put the bonds' part of the scattering off by about 10% in the middle of the acoustic band, and by a typical factor of 1.5 (2.7 at worst) at the lowest frequencies tested, either way. Against published calculations of 12 defects, r²SCAN's added resistivity is within 40% for nine. For three shallow dopants it's about two to four times smaller than theirs, which we haven't explained."}, "results": {"r²SCAN": {"mean_conductivity_at_300_K_without_free_carriers_W_per_m_K": {"pure": 25.3, "1e17 per cm³": 25.2, "1e18 per cm³": 24.1, "1e19 per cm³": 19.2, "1e20 per cm³": 11.4, "1e21 per cm³": 5.65}, "defects_per_cm3_that_lower_it_by": {"a tenth": 2.5e+18, "half": 6.9e+19}, "with_1e20_defects_per_cm3": {"fall_at_300_K_percent": 55, "added_thermal_resistivity_at_300_K_m_K_per_kW": 48, "conductivity_at_300_K_with_part_of_the_scattering_W_per_m_K": {"the change of the bonds alone, as if the guest had no mass": 11.4}, "other_conductivities_W_per_m_K": {"at 200 K": {"pure": 42.9, "with_defects": 16.0}, "at 400 K": {"pure": 17.5, "with_defects": 8.95}, "at 600 K": {"pure": 10.3, "with_defects": 6.23}, "with boundaries that limit free paths to 20 nm, at 300 K": {"pure": 3.37, "with_defects": 2.51}, "with boundaries that limit free paths to 100 nm, at 300 K": {"pure": 7.73, "with_defects": 4.33}, "with boundaries that limit free paths to 1000 nm, at 300 K": {"pure": 16.4, "with_defects": 6.81}}, "below_which_half_of_the_heat_is_carried_by_relaxation_times_at_300_K": {"frequency_THz": {"pure": 1.1}, "free_path_nm": {"pure": 420}}, "mean_scattering_rates_of_phonons_at_300_K_per_ns": {"0.5 THz": {"by_the_defects": 0.31, "by_their_bonds_alone": 0.3, "in_the_pure_crystal": 2.8}, "1 THz": {"by_the_defects": 56, "by_their_bonds_alone": 55, "in_the_pure_crystal": 5.0}, "1.5 THz": {"by_the_defects": 48, "by_their_bonds_alone": 48, "in_the_pure_crystal": 29}, "2 THz": {"by_the_defects": 44, "by_their_bonds_alone": 44, "in_the_pure_crystal": 100}}}, "lowest_resonance": {"frequency_THz": 1.1}, "the_guest's_neighbours": [{"to": "1 As", "distance_Å": 1.84, "stretching_constant_eV_per_Å2": 24.3}, {"to": "1 In", "distance_Å": 2.26, "stretching_constant_eV_per_Å2": 9.5}, {"to": "3 In", "distance_Å": 3.22, "stretching_constant_eV_per_Å2": 0.3}], "principal_stiffnesses_against_moving_that_atom_alone_eV_per_Å2": {"B": [1.7, 1.7, 33.9]}}, "HSE06": {"mean_conductivity_at_300_K_without_free_carriers_W_per_m_K": {"pure": 28.4, "1e17 per cm³": 28.3, "1e18 per cm³": 27.1, "1e19 per cm³": 21.7, "1e20 per cm³": 12.9, "1e21 per cm³": 6.38}, "defects_per_cm3_that_lower_it_by": {"a tenth": 2.5e+18, "half": 7e+19}, "with_1e20_defects_per_cm3": {"fall_at_300_K_percent": 55, "added_thermal_resistivity_at_300_K_m_K_per_kW": 42, "conductivity_at_300_K_with_part_of_the_scattering_W_per_m_K": {"the change of the bonds alone, as if the guest had no mass": 12.9}, "other_conductivities_W_per_m_K": {"at 200 K": {"pure": 47.7, "with_defects": 18.1}, "at 400 K": {"pure": 19.9, "with_defects": 10.1}, "at 600 K": {"pure": 11.9, "with_defects": 7.08}, "with boundaries that limit free paths to 20 nm, at 300 K": {"pure": 3.5, "with_defects": 2.6}, "with boundaries that limit free paths to 100 nm, at 300 K": {"pure": 8.21, "with_defects": 4.58}, "with boundaries that limit free paths to 1000 nm, at 300 K": {"pure": 18.0, "with_defects": 7.53}}, "below_which_half_of_the_heat_is_carried_by_relaxation_times_at_300_K": {"frequency_THz": {"pure": 1.1}, "free_path_nm": {"pure": 470}}, "mean_scattering_rates_of_phonons_at_300_K_per_ns": {"0.5 THz": {"by_the_defects": 0.2, "by_their_bonds_alone": 0.2, "in_the_pure_crystal": 2.5}, "1 THz": {"by_the_defects": 22, "by_their_bonds_alone": 21, "in_the_pure_crystal": 4.1}, "1.5 THz": {"by_the_defects": 56, "by_their_bonds_alone": 56, "in_the_pure_crystal": 23}, "2 THz": {"by_the_defects": 44, "by_their_bonds_alone": 44, "in_the_pure_crystal": 88}}}, "lowest_resonance": {"frequency_THz": 1.3}, "the_guest's_neighbours": [{"to": "1 As", "distance_Å": 1.84, "stretching_constant_eV_per_Å2": 24.7}, {"to": "1 In", "distance_Å": 2.25, "stretching_constant_eV_per_Å2": 9.5}, {"to": "3 In", "distance_Å": 3.14, "stretching_constant_eV_per_Å2": 0.2}], "principal_stiffnesses_against_moving_that_atom_alone_eV_per_Å2": {"B": [1.9, 1.9, 34.2]}}, "PBEsol": {"mean_conductivity_at_300_K_without_free_carriers_W_per_m_K": {"pure": 21.6, "1e17 per cm³": 21.4, "1e18 per cm³": 20.5, "1e19 per cm³": 17.0, "1e20 per cm³": 10.5, "1e21 per cm³": 5.27}, "defects_per_cm3_that_lower_it_by": {"a tenth": 2.8e+18, "half": 9.1e+19}, "with_1e20_defects_per_cm3": {"fall_at_300_K_percent": 51, "added_thermal_resistivity_at_300_K_m_K_per_kW": 49, "conductivity_at_300_K_with_part_of_the_scattering_W_per_m_K": {"the change of the bonds alone, as if the guest had no mass": 10.5}, "other_conductivities_W_per_m_K": {"at 200 K": {"pure": 37.1, "with_defects": 15.0}, "at 400 K": {"pure": 14.6, "with_defects": 8.09}, "at 600 K": {"pure": 8.51, "with_defects": 5.5}, "with boundaries that limit free paths to 20 nm, at 300 K": {"pure": 3.21, "with_defects": 2.35}, "with boundaries that limit free paths to 100 nm, at 300 K": {"pure": 7.06, "with_defects": 3.98}, "with boundaries that limit free paths to 1000 nm, at 300 K": {"pure": 14.2, "with_defects": 6.39}}, "below_which_half_of_the_heat_is_carried_by_relaxation_times_at_300_K": {"frequency_THz": {"pure": 1.0}, "free_path_nm": {"pure": 360}}, "mean_scattering_rates_of_phonons_at_300_K_per_ns": {"0.5 THz": {"in_the_pure_crystal": 3.2}, "1 THz": {"in_the_pure_crystal": 7.5}, "1.5 THz": {"in_the_pure_crystal": 40}, "2 THz": {"in_the_pure_crystal": 110}}}, "the_guest's_neighbours": [{"to": "1 As", "distance_Å": 1.88, "stretching_constant_eV_per_Å2": 19.9}, {"to": "1 In", "distance_Å": 2.29, "stretching_constant_eV_per_Å2": 7.4}, {"to": "3 In", "distance_Å": 2.93, "stretching_constant_eV_per_Å2": 0.2}], "principal_stiffnesses_against_moving_that_atom_alone_eV_per_Å2": {"B": [1.7, 1.7, 27.7]}}}, "structure": {"host": {"cell_in_Å": {"r²SCAN": {"a": 6.131}, "HSE06": {"a": 6.109}, "PBEsol": {"a": 6.123}}, "sites_in_r²SCAN": [["In", "4a", 0.0, 0.0, 0.0], ["As", "4c", 0.25, 0.25, 0.25]], "starting_structure": "a measured one from the Crystallography Open Database"}, "the_guest's_place_in_r²SCAN_as_fractions_of_the_cell": [0.307, 0.807, 0.693], "nearby_atoms_in_r²SCAN_in_Å_from_the_guest_with_x_along_a_and_y_in_the_plane_of_a_and_b": [["B", 0.0, 0.0, 0.0], ["As", -1.06, -1.06, 1.06], ["In", 1.3, 1.3, -1.3], ["In", -2.07, 1.34, 2.07], ["In", 1.34, -2.07, 2.07], ["In", -2.07, -2.07, -1.34], ["As", 2.77, 2.77, 0.33], ["As", -0.33, 2.77, -2.77], ["As", 2.77, -0.33, -2.77], ["As", -0.31, 2.74, 3.42], ["As", -3.42, 2.74, 0.31], ["As", 2.74, -0.31, 3.42], ["As", -3.42, -0.31, -2.74], ["As", 2.74, -3.42, 0.31], ["As", -0.31, -3.42, -2.74]]}, "notes": {"on all the methods": ["These values are for this defect alone, spread at random, with no clusters or precipitates. The higher concentrations may be far more than the crystal can dissolve.", "A charged defect comes with free carriers or with other defects that balance its charge, and their own scattering is left out, as is any heat that carriers conduct. For a shallow dopant, the free carriers can scatter more than the dopant does.", "The charge's pull on the ions is included only within the supercell. In 16 tests in r²SCAN, carrying it on to 11 Å by Coulomb's law typically raised the added resistivity by about 10% (from −4 to +21%), so it's probably a little low here, unless other charges screen that pull. The rates at the lowest frequencies typically rose by half, and at most nearly threefold, while some others fell. In 56 more tests it moved the lowest resonance by over 10% in about a tenth, and at most by a factor of two.", "Spin–orbit coupling is left out.", "In r²SCAN, the added resistivity at 1e20 per cm³ changes by 2.2% without the finest mesh of wavevectors, by relaxation times, and by 0.11% if the second neighbours' own force constants come from the strain alone.", "In the small supercell, one k-point leaves a force of up to 0.11 eV/Å in r²SCAN on the structure that was relaxed with several. So the defect feels its periodic images strongly there, and the other methods' differences from r²SCAN are less sure.", "The pure crystal's band gap closes, or nearly so, at Γ in r²SCAN and PBEsol. The supercells' k-points avoid Γ, and have a gap.", "The pure crystal's own force constants and scattering rates were calculated once beforehand, in 125 core-hours, which the runs below leave out.", "VASP prints its BRMIX warning once in a charged cell's first, rough run, since that starts from neutral atoms' density. That one is harmless."], "on PBEsol": ["Relaxed with one k-point, it left r²SCAN's structure. So it was relaxed again with 4 symmetric ones, from both structures. The lower result is used, or that from r²SCAN's if they lie within 3 meV. That structure still differs from r²SCAN's."]}, "run_times": ["r²SCAN relaxation in VASP, 5 runs (65 to 217 atoms): 151 to 1,705 s each on 32 vCPUs (AMD EPYC, Intel Xeon).", "r²SCAN relaxation in VASP (65 atoms): 79 s on 16 vCPUs (AMD EPYC).", "r²SCAN force constants in VASP (65 atoms): 2,221 s on 16 vCPUs (AMD EPYC).", "the change in the force constants, and the supercell's stability, 5 runs: 1 to 2 s each on 4 vCPUs (AMD EPYC, Intel Xeon).", "r²SCAN force constants in VASP, 4 runs (217 atoms): 1,247 to 1,806 s each on 32 vCPUs (Intel Xeon).", "the T-matrix, and the Boltzmann equation in phono3py, 3 runs: 276 to 299 s each on 16 vCPUs (Intel Xeon).", "the scattering's phase shifts, for any resonances, 3 runs: 79 to 84 s each on 16 vCPUs (AMD EPYC, Intel Xeon).", "HSE06 relaxation in VASP (65 atoms): 515 s on 16 vCPUs (Intel Xeon).", "HSE06 force constants in VASP, 2 runs (65 atoms): 689 to 2,052 s each on 16 vCPUs (AMD EPYC, Intel Xeon).", "PBEsol relaxation in VASP, 2 runs (65 atoms): 41 to 210 s each on 16 vCPUs (AMD EPYC).", "PBEsol force constants in VASP, 2 runs (65 atoms): 539 to 540 s each on 16 vCPUs (AMD EPYC).", "PBEsol relaxation in VASP, 2 runs (65 atoms): 321 to 376 s each on 32 vCPUs (AMD EPYC)."]}